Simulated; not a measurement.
{"formula": "TiFe2", "space_group": "P6_3/mmc", "property": "surface energy and work function", "of": {"face": "(0 0 0 1)", "terminations": ["Fe, with Ti at 0.47 Å beneath it as cut", "Ti, with 3 Fe at 1.49 Å beneath it as cut"]}, "method": {"name": "r²SCAN on a slab", "program": "dft", "known_error": "In our r²SCAN tests on four faces of Fe and Ni, work functions were 0.25 to 1.0 eV too low, and Fe's mean surface energy matched measurement; other magnets' are untested."}, "notes": ["The slab was started in the crystal's magnetic order, and no other was tried at the face.", "The surface stress is rough: in our test on one face of a metal, it went from 0.8 to 1.9 N/m with the mesh and the thickness.", "The moments are sizes, for each element's outermost atoms, however deep those lie. Each is within a sphere whose radius is about 0.4 of its atom's shortest bond, so a change in that bond at the face changes the value by that alone.", "The cut breaks 44.3 Ti–Fe (2.80 to 2.84 Å), 14.8 Fe–Fe (2.42 Å) and 14.8 Ti–Ti (2.95 Å) bonds per nm², for the two new faces together.", "The slab's two sides differ, so its energy and stress are their means, and any pair of numbers is in the order of the terminations.", "The slab is bare and stoichiometric. A learned potential (PET-OMat) chose its cut and starting positions, from which r²SCAN relaxed it, with its middle held. A reconstruction may have been missed, and no other thickness was tried.", "The remaining notes are on the crystal's structure and ground state.", "A real form can lie above another if it is made at high pressure or temperature. DFT can also misrank two forms, as r²SCAN puts rutile above anatase, and hcp Co above bcc.", "r²SCAN puts the magnetic metals Cr, Fe and Co too low in energy beside many of their compounds, so one that has been made can seem unstable, most of all where that element is among its competing phases.", "r²SCAN can give a metal moments that are too large, or that the real one lacks, and can choose the wrong order."], "structure": {"cell": {"a": 4.844, "c": 7.852}, "sites": [["Ti", "4f", "1/3", "2/3", 0.0604], ["Fe", "2a", 0, 0, 0], ["Fe", "6h", 0.8311, 0.6622, 0.25]], "relaxed_in": "r²SCAN", "starting_structure": "a measured one from the Crystallography Open Database", "slab": {"atoms": 24, "thickness_A": 15.7, "surface_cell": {"a": 4.84, "b": 4.84, "gamma": 120.0}}}, "values": {"mean_surface_energy_J_per_m2": 2.8, "work_function_eV": [3.66, 3.07], "mean_tensile_surface_stress_averaged_over_directions_N_per_m": 1.6, "outer_atoms_move_out_from_slab_middle_A": [{"Fe": -0.05}, {"Ti": -0.27}], "moment_within_spheres_of_topmost_atoms_μB": [{"Fe": 2.91, "Ti": 1.34}, {"Fe": 2.59, "Ti": 1.48}], "their_moment_within_spheres_in_the_crystal_μB": [{"Fe": 2.56, "Ti": 1.03}, {"Fe": 2.5, "Ti": 1.03}]}, "ground_state": {"method": "r²SCAN", "program": "dft", "energy_above_hull_meV_per_atom": 7, "magnetic_order": "ferrimagnetic"}, "notes_on_the_results": {"notes": ["Another cut of this face gives 2.61 J/m², as the mean of its two sides.", "Another cut of this face gives 2.8 J/m².", "The remaining notes are on the crystal's structure and ground state.", "The crystal lies 7 meV per atom above another structure of this formula, one built by analogy in space group Fd-3m."]}, "run_times": {"this_property": ["The learned potential PET-OMat, first guess at the structure, which DFT may not use (12 atoms): 11 s on 4 vCPUs (Intel Xeon).", "The learned potential PET-OMat, screening and relaxations of candidate slabs, 3 runs (at most 96 atoms): from 52 s (1 face) to 2.0 min (12 faces) on 16 vCPUs (Intel Xeon), summing to 4.0 min.", "r²SCAN relaxation in a fixed cell (36 atoms, 40 k-points, spin-polarised, cell with vacuum, 5 steps): 5 s on one H100 GPU.", "r²SCAN relaxation in a fixed cell, 5 runs (spin-polarised, cell with vacuum): from 43 s (24 atoms, 64 k-points, 4 steps) to 10 min (72 atoms, 24 k-points, 7 steps) on 16 vCPUs, summing to 18 min.", "r²SCAN single point, 11 runs (spin-polarised): from 9 s (12 atoms, 1,296 k-points) to 6.8 min (72 atoms, 48 k-points, cell with vacuum) on 16 vCPUs, summing to 26 min.", "Together these used 13 vCPU-hours and 5 s of an H100.", "These runs were for 6 cuts of its faces together."]}}